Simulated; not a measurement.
{"property": "core-level binding energies and their shifts (XPS)", "molecule": "C2F4", "molecule_name": "tetrafluoroethylene", "structure_from": "One conformer of a single free molecule, which r²SCAN+rVV10 in our DFT code relaxed from the learned potential OrbMol's. Some such vapours are largely dimers, and some of these compounds may never have been made.", "series": ["Core levels of the fluorocarbons, as free molecules, changing the carbon frame"], "definition": "A binding energy is the energy that takes one electron out of that atom's core shell, with the other electrons relaxed and the nuclei held, as in the main line of an X-ray photoelectron spectrum (XPS). It counts from the vacuum level. A shift is this line less the other, so that a positive one is a higher binding energy. Its initial-state part is the change in the depth of the shell's Kohn–Sham level without a hole, and its final-state part is the rest, which is negative where the hole is better screened. Satellites, multiplets and vibrations are left out.", "method": "Plane-wave PAW DFT in VASP 6.6.1, in r²SCAN, HSE06, RPBE and PBEsol, all on that one structure, with a cutoff of 450 eV, real-space projectors, Gaussian smearing of 0.05 eV and a cube 14 Å wide, with the Coulomb kernel cut off. The PAW files are F and C. Each energy is the difference of two self-consistent total energies, with and without the hole (ΔSCF). The hole is spherical and has no spin, and the rest of the core is frozen. The runs have no spin. The electron leaves the molecule. With a hole the bands' fillings are held, with few or no empty bands, so VASP's warnings of too few bands and of their order are expected. The energy is minimised until a step gains under 3 meV, or for at most 40 steps (twice, if those still gain over 30), in PBEsol from the ground state's orbitals, and then in each other functional from the last one's. That aims at the state which grows out of the ground state, though where the hole pulls an empty level down, electrons can drift into it. Charges are Bader's, from critic2, and count the hole's own. They're only a rough guide to a shift, since a hole makes its atom's basin swell, and the border between two atoms of one element moves easily.", "scale": "The calculation gives only differences, so each functional is made to match one measured line of each element, which no shift depends on: F 1s at 694.31 eV in HF gas (as given by Beach, 1985); C 1s at 290.84 eV in CH4 gas (as given by Wang and Chong, 2025).", "known_errors": "Our lab check was on free molecules. r²SCAN missed 90 measured shifts between two gases or two atoms of one by 0.14 eV on average, or 7% of their mean size (HSE06 by 0.16 eV, RPBE by 0.21 eV and PBEsol by 0.17 eV), and by 0.8 at most, and had the right sign in 86 of the 86 of 0.2 eV or more. That met our own marks. On the molecules by which we chose the PAW files, r²SCAN's shifts differed on average from those of all-electron PySCF, whose whole core relaxes, by 0.03 eV for F (3%; 8 molecules; 0.01 eV in the final-state part alone) and 0.05 eV for C (1%; 10 molecules; 0.03 eV in the final-state part alone). A line also depends on its structure: bonds 0.02 Å shorter moved one molecule's Hf 4f by 0.22 eV.", "second_code": "PySCF repeated the shifts on the same structures, also with a spherical hole that has no spin, but always in the line's own shell, and with the whole core relaxed. Its r²SCAN has all electrons, scalar relativity (X2C), and Dyall's triple-zeta basis, with its core functions on the hole's atom. That missed 84 of our check's measured shifts by 0.14 eV on average, or 7%, where VASP's r²SCAN missed them by 0.13. Its CCSD(T) correlates the valence of a Hartree–Fock state, in which our own script holds the hole as a fixed potential. It has no relativity, and def2-TZVP, which is uncontracted on the hole's atom. That missed 59 of our check's measured shifts by 0.07 eV on average, or 3%, where VASP's r²SCAN missed them by 0.10.", "lines": [{"line": "F 1s", "atom": "F1", "which_is": "F bonded to C", "atoms_like_it_with_itself": 4, "bond_lengths_ang": {"C": [1.32]}, "binding_energy_eV": {"r²SCAN": 694.88, "HSE06": 694.91, "RPBE": 694.69, "PBEsol": 694.87}, "shifts": [{"from": "free HF's F bonded to H", "eV": {"r²SCAN": 0.57, "HSE06": 0.6, "RPBE": 0.38, "PBEsol": 0.56}, "initial-state_part_in_r²SCAN_eV": 1.92, "final-state_part_in_r²SCAN_eV": -1.35}], "that_shift_in_PySCF": {"eV": {"r²SCAN": 0.55, "CCSD(T)": 0.69}}, "in_r²SCAN": {"bader_charge_without_and_with_the_hole_e": [-0.65, 0.09]}}, {"line": "C 1s", "atom": "C2", "which_is": "C bonded to 2 F and C", "atoms_like_it_with_itself": 2, "bond_lengths_ang": {"F": [1.32, 1.32], "C": [1.32]}, "binding_energy_eV": {"HSE06": 296.51, "RPBE": 296.01, "PBEsol": 296.25}, "shifts": [{"from": "free CH4's C bonded to 4 H", "eV": {"HSE06": 5.67, "RPBE": 5.17, "PBEsol": 5.41}, "initial-state_part_in_r²SCAN_eV": 5.85, "final-state_part_in_r²SCAN_eV": -0.32}], "that_shift_in_PySCF": {"eV": {"r²SCAN": 5.35, "CCSD(T)": 5.6}}, "in_r²SCAN": {"bader_charge_without_and_with_the_hole_e": [0.26]}}], "agreement_of_the_functionals": {"shifts_whose_sign_they_agree_on": 2, "shifts_whose_sign_they_disagree_on": 0, "their_mean_span": "0.37 eV, or 12% of the shifts' mean size"}, "structure": {"about": "In Å. The atoms with lines are numbered.", "atoms": ["F1 0.00 0.00 0.00", "C2 1.10 -0.12 -0.71", "F 3.41 0.00 -0.95", "C 2.31 0.12 -0.24", "F 2.53 0.52 1.00", "F 0.87 -0.52 -1.95"]}, "run_times": ["a molecule's ground state and core hole in PySCF, in r²SCAN, 2 runs (6 atoms): 58 to 74 s each on 16 vCPUs (Intel Xeon).", "a molecule's ground state and core hole in PySCF, in CCSD(T), 2 runs (6 atoms): 509 to 740 s each on 16 vCPUs (Intel Xeon)."]}